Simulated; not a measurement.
{"formula": "Ba4In6O13", "space_group": "Iba2", "property": "relaxed structure and formation energy", "method": {"name": "r²SCAN", "program": "dft", "known_error": "On oxides and halides in our tests, it missed measured formation enthalpies by 0.07 eV per atom and volumes by 1% on average. Its competing phases and elements may have used one too. Put on one zero, their energies agreed within 0.13 meV per atom in nine of ten, but about one magnetic run in fifty ended in another state."}, "notes": ["A learned potential took the relaxation's first steps, and DFT finished it. No distortion of lower symmetry was looked for, except any that an order of spins or orbitals brings, so the crystal may be unstable against one.", "The hull is built from a list of measured and predicted phases of these elements, in the same method. Most of those were relaxed by a learned potential and then loosely by DFT, which in a few left the potential's cell as it was.", "A label such as Ba1 counts that element's sites, in the structure's order.", "The formation energy is relative to bcc Ba, tetragonal In and O₂ molecules.", "Our list of phases has no other structure of this formula, so none was compared.", "The gap of an oxide of Zn, Cd, In or tetravalent Sn in r²SCAN is often half the real one."], "values": {"formation_energy_eV_per_atom": -2.197, "energy_above_hull_meV_per_atom": 32, "cohesive_energy_eV_per_atom": 4.78, "band_gap_eV": 0.88, "gap_is_direct": true, "least_direct_gap_eV": 0.88, "density_g_per_cm3": 6.61, "volume_Å3_per_atom": 15.79, "magnetic_order": "none", "dimensions_of_bonding": 3, "is_polar": true, "nearest_neighbours_Å": {"In–O": 2.04, "Ba–O": 2.65}, "neighbours": {"Ba1": "9 O at 2.65 to 3.05 Å", "Ba2": "9 O at 2.75 to 3.17 Å", "In1 and In3": "5 O at 2.04 to 2.34 Å", "In2": "6 O at 2.07 to 2.42 Å [InO₆ octahedron, uneven bonds, angles 88 to 95°]", "O1": "4 In (2 at 2.16 and 2 at 2.34 Å)", "O2, O4 and O7": "2 In at 2.06 to 2.27 Å (172 to 177° apart) and 4 Ba at 2.74 to 3.05 Å", "O3": "3 In (1 at 2.13, 1 at 2.17 and 1 at 2.31 Å) and 1 Ba at 2.65 Å", "O5": "2 In at 2.04 and 2.42 Å (168° apart) and 4 Ba at 2.90 to 3.17 Å", "O6": "3 In (1 at 2.10, 1 at 2.18 and 1 at 2.22 Å) and 1 Ba at 2.82 Å"}, "shortest_distances_of_other_pairs_Å": {"In–In": 3.22, "Ba–In": 3.45, "Ba–Ba": 3.79}, "lowest_mixture_of_other_formulas": [{"formula": "BaIn2O4", "space_group": "P2_1/m", "share_of_atoms": 0.761, "formation_energy_eV_per_atom": -2.17, "structure_is_from": "OQMD"}, {"formula": "Ba3In2O6", "space_group": "I4/mmm", "share_of_atoms": 0.239, "formation_energy_eV_per_atom": -2.413, "structure_is_from": "the Materials Project"}], "energy_above_that_mixture_meV_per_atom": 32}, "measured": ["Measured: volume 15.51 Å³/atom (diffraction)."], "structure": {"cell": {"a": 11.88, "b": 21.009, "c": 5.822}, "sites": [["Ba", "8c", 0.1234, 0.3362, 0], ["Ba", "8c", 0.1313, 0.1559, 0.007], ["In", "8c", 0.1061, 0.4523, 0.5023], ["In", "8c", 0.124, 0.2471, 0.5014], ["In", "8c", 0.1284, 0.0368, 0.5635], ["O", "4a", 0, 0, 0.2895], ["O", "8c", 0.0035, 0.2404, 0.7581], ["O", "8c", 0.0774, 0.4545, 0.8696], ["O", "8c", 0.117, 0.3547, 0.4813], ["O", "8c", 0.1322, 0.1319, 0.4981], ["O", "8c", 0.2195, 0.0351, 0.8968], ["O", "8c", 0.2492, 0.2472, 0.2497]], "relaxed_in": "r²SCAN", "before_relaxation": {"source": "a calculated one from the Materials Project", "space_group": "Iba2", "cell": {"a": 12.044, "b": 21.403, "c": 5.882}, "sites": [["Ba", "8c", 0.1243, 0.3371, 0], ["Ba", "8c", 0.1286, 0.1563, 0.0022], ["In", "8c", 0.1087, 0.4532, 0.5052], ["In", "8c", 0.124, 0.2496, 0.4993], ["In", "8c", 0.1257, 0.0378, 0.5536], ["O", "4a", 0, 0, 0.2796], ["O", "8c", 0.0021, 0.2433, 0.7531], ["O", "8c", 0.0792, 0.4543, 0.8757], ["O", "8c", 0.1206, 0.3562, 0.478], ["O", "8c", 0.1248, 0.1329, 0.495], ["O", "8c", 0.2176, 0.0342, 0.8919], ["O", "8c", 0.2496, 0.2469, 0.2495]]}}, "notes_on_the_results": {"notes": ["Through its 9 O, each Ba shares faces with 5 Ba and 4 In, edges with 2 In, and corners with 8 Ba and 3 In. Through its 5 O, In1 shares edges with 3 Ba and 1 In, and corners with 2 Ba and 7 In (In–O–In 111 to 173°). Through its 6 O, In2 shares faces with 8 Ba, and corners with 6 In (In–O–In 168 to 177°). Through its 5 O, In3 shares edges with 1 Ba and 3 In, and corners with 4 Ba and 5 In (In–O–In 117 to 168°).", "The relaxed crystal is itself among the listed phases, one from the Materials Project, and the Materials Project or the COD lists a sample in its space group.", "No moments survive from a start with parallel spins.", "The band gap is direct, at Γ. The valence bands are as high at the zone-boundary point k = (0, 1, 0), to within 0.01 eV. Here k is in the reciprocal axes of the conventional cell."]}, "run_times": {"relaxation_and_ground_state": ["The learned potential PET-MAD, first guess at the structure, which DFT may not use (46 atoms): 23 s on 4 vCPUs (AMD EPYC).", "r²SCAN single point, 2 runs (46 atoms): 15 s (16 k-points, spin-polarised) and 26 s (64 k-points) on 16 vCPUs (AMD EPYC).", "r²SCAN relaxation (46 atoms, 45 k-points, 7 steps): 64 s on 16 vCPUs (AMD EPYC).", "r²SCAN single point with band energies, 2 runs (46 atoms, 40 k-points): 28 s (bands at 8 k-points) and 40 s (bands at 42 k-points) on 16 vCPUs (AMD EPYC).", "Together these used 48 vCPU-minutes."]}}